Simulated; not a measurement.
{"formula": "Y5CoBi2", "space_group": "Pnma", "property": "magnetic ground state among collinear orders", "method": {"name": "r²SCAN+rVV10", "program": "dft", "known_error": "On metals of V to Ni other than oxides and halides in our tests, it told rightly whether a magnet has a net moment or is an antiferromagnet in 82 of 96, made strong magnets' net moments 14% too large on average, and gave moments to 13 of 22 that have no magnetic order. Its competing phases and elements may have used one too. Put on one zero, their energies agreed within 0.13 meV per atom in nine of ten, but about one magnetic run in fifty ended in another state."}, "notes": ["The moments are spins alone, and a site's is that within a sphere whose radius is about 0.4 of its atom's shortest bond.", "A label such as Y2 counts that element's sites, in the structure's order.", "The values with spin–orbit coupling rest on a further run, with no atom moved and the spins started along c. All the others leave it out.", "Moments that are too large can reverse the polarisation's sign, as they do in iron.", "In our tests, without rVV10, r²SCAN made most magnetic metals' net moments too large, a few by over half. A weak moment can be several times too large, and even a large one may not be real."], "caution": "Some of these results are doubtful; see the notes after them.", "structure": {"cell": {"a": 12.218, "b": 9.028, "c": 7.922}, "sites": [["Y", "4c", 0.0024, 0.25, 0.0559], ["Y", "4c", 0.1905, 0.25, 0.6157], ["Y", "4c", 0.296, 0.25, 0.1547], ["Y", "8d", 0.0649, 0.5402, 0.3231], ["Co", "4c", 0.0094, 0.25, 0.4287], ["Bi", "8d", 0.1722, 0.0093, 0.9272]], "relaxed_in": "r²SCAN+rVV10", "starting_structure": "a calculated one from the Materials Cloud three-dimensional crystals database, as copied in the data set Massive Atomic Diversity"}, "values": {"magnetic_order": "ferrimagnetic", "kind_of_order_is_decided_in_this_method": false, "net_moment_μB_per_formula_unit": 0.32, "magnetisation_T": 0.017, "site_moments_μB": {"Y2": 0.07, "Y3": 0.11, "Y4": 0.15, "Co": -1.11}, "spin_polarisation_at_fermi_level_percent": -63, "with_spin_orbit": {"sizes_of_spin_moments_μB": {"Co": 1.1}, "net_spin_moment_μB_per_formula_unit": 0.34}, "without_it_on_the_same_k_points": {"sizes_of_spin_moments_μB": {"Co": 1.11}, "net_spin_moment_μB_per_formula_unit": 0.37}, "list_of_orders": [{"order": "parallel spins on Co", "energy_meV_per_magnetic_atom": 0}, {"order": "spins opposed in none of the Co–Co pairs at 4.66 Å and 1/4 at 6.73 Å", "energy_meV_per_magnetic_atom": 13.2}, {"order": "spins opposed in none of the Co–Co pairs at 4.66 Å and all at 6.73 Å", "energy_meV_per_magnetic_atom": 20}, {"order": "spins opposed in half of the Co–Co pairs at 4.66 Å and half at 6.73 Å", "energy_meV_per_magnetic_atom": 22}, {"order": "spins opposed in all of the Co–Co pairs at 4.66 Å and all at 6.73 Å", "energy_meV_per_magnetic_atom": 29}]}, "ground_state": {"method": "r²SCAN+rVV10", "program": "dft", "energy_above_hull_meV_per_atom": 0}, "notes_on_the_results": {"notes": ["By their coarse meshes of k-points, the list's energies can be several meV off.", "The polarisation is averaged over about 0.1 eV, and is negative since it favours the minority spin.", "The magnetic order is undecided, since the lowest states are too close to rank with confidence. One of them has opposed spins and no net moment, and the values are for another. The largest moments, on Co, are outweighed by an opposed spin that is spread over the other atoms and between them.", "This is the lowest state found from 11 collinear starts. The list's distances and energies, per Co, are from rougher runs with fewer k-points, on the structure relaxed from parallel spins. With the two compared states relaxed and with the full k-points, the best other state whose large spins aren't parallel (spins opposed in all of the pairs at 4.66 Å and all at 6.73 Å) lies 2.9 meV per Co higher. The list leaves out further states, from +24 up.", "The best other state, which lay at +29 meV per Co in the rougher runs, has relaxed into a structure that differs from the ground state's by a strain of up to 1.6% and shifts of up to 0.03 Å. A start with parallel spins that is relaxed from there reaches no clearly lower form."]}}